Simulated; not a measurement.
{"formula": "Ba2Sr3Sn4", "space_group": "P2_1/c", "property": "Bader charges", "method": {"name": "r²SCAN, with Bader's analysis of the density", "program": "our DFT code", "known_error": "In our tests on over 100 crystals, our DFT code's and VASP's mean charges of an element differed by 0.01 e in the median, and by about 0.3 e at most, in perchlorates, where our DFT code's match a calculation with all the electrons."}, "notes": ["A Bader charge is not an oxidation state: in a salt it's usually smaller, and in an alloy it also counts how the atoms share the space.", "Our own script averages the atoms' charges, and gives any maximum of the density on a bond between two like atoms of a non-metal or metalloid to those atoms.", "Electrons between the atoms, as in an electride, count as an atom's unless the density has a maximum there.", "The values leave out spin–orbit coupling."], "caution": "The crystal's structure or ground state is in some doubt; see the notes after the results.", "structure": {"cell": {"a": 9.233, "b": 9.032, "c": 8.66, "beta": 106.04}, "sites": [["Ba", "4e", 0.3039, 0.1757, 0.4232], ["Sr", "2a", 0, 0, 0], ["Sr", "4e", 0.2549, 0.6773, 0.2499], ["Sn", "4e", -0.0001, 0.1157, 0.6158], ["Sn", "4e", 0.4253, 0.5287, 0.6248]], "relaxed_in": "r²SCAN", "starting_structure": "a calculated one from the Alexandria database"}, "values": {"mean_charges_e": {"Ba": 1.22, "Sr": 1.32, "Sn": -1.6}, "mean_basin_volumes_Å3": {"Ba": 33.1, "Sr": 23.0, "Sn": 53.0}}, "ground_state": {"method": "r²SCAN", "program": "our DFT code", "energy_above_hull_meV_per_atom": 24, "magnetic_order": "ferromagnetic", "kind_of_order_is_decided_in_this_method": false}, "notes_on_the_results": {"notes": ["The remaining notes are on the crystal's structure and ground state.", "The magnetic order is undecided, since the lowest states are too close to rank with confidence. DFT often gives a metal weak moments that the real one lacks, so this one's may not be real."]}, "run_times": {"this_property": ["Our DFT code, r²SCAN single point with Bader charges (18 atoms, 150 k-points, spin-polarised): 4.0 min on 16 vCPUs (Intel Xeon)."]}}